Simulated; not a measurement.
{"formula": "Ba2MnTiS6", "space_group": "R-3m", "property": "altermagnetism and spin splitting", "method": {"name": "r²SCAN", "program": "dft", "known_error": "Its classing of a given order agreed with a second analysis for all 137 antiferromagnets in our tests, so it is as sure as the calculated order and structure."}, "notes": ["These values belong to the calculated collinear order, which may well not be the real one, and another order would have others.", "The remaining notes are on the crystal's structure and ground state.", "r²SCAN can choose the wrong magnetic order, or give one to a crystal that really has none."], "caution": "The crystal's structure or ground state is in some doubt; see the notes after the results.", "values": {"is_altermagnet": false, "largest_spin_moment_within_a_sphere_μB": 3.14}, "structure": {"cell": {"a": 6.772, "c": 33.907}, "sites": [["Ba", "6c", 0, 0, 0.1223], ["Ba", "6c", 0, 0, 0.2955], ["Mn", "3a", 0, 0, 0], ["Mn", "3b", 0, 0, 0.5], ["Ti", "6c", 0, 0, 0.4142], ["S", "18h", 0.1602, 0.8398, 0.4586], ["S", "18h", 0.1633, 0.8367, 0.0406]], "relaxed_in": "r²SCAN", "starting_structure": "a calculated one from the Alexandria database"}, "ground_state": {"method": "r²SCAN", "program": "dft", "energy_above_hull_meV_per_atom": 55, "magnetic_order": "antiferromagnetic"}, "notes_on_the_results": {"notes": ["In the calculated order, spins are opposed in 2/3 of the Mn1–Mn1 pairs at 6.77 Å and in 2/3 of the Mn2–Mn2 pairs at 6.77 Å. An element's sites are numbered as they come in the structure. The real crystal's pattern can be another.", "It isn't an altermagnet, since a translation takes one spin's atoms to the other's, which makes the two spins' bands the same at every k-point. None of the orders that were searched is one.", "The remaining notes are on the crystal's structure and ground state.", "Calculated moments can open a gap as narrow as this crystal's in one that is really a metal, as r²SCAN's do in TaSe₂, though a real gap may also be wider."]}}